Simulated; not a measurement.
{"formula": "K3Ta2AsS11", "space_group": "Cc", "property": "the gap in a hybrid whose share of exact exchange follows the crystal's screening", "method": {"name": "a dielectric-dependent hybrid, starting from the crystal as relaxed in r²SCAN", "program": "dft", "run_in": "DD-r²SCANH with spin–orbit coupling", "in_general": "DD-r²SCANH is r²SCAN with a share 1/ε∞ of exact exchange at every range. Elements beyond Ni bring spin–orbit coupling, except beside some lanthanides. Zero-point motion, narrowing wide gaps by up to 1 eV, is omitted. Allowing for both, over 39 solids (Riemelmoser et al., 2026, Nat. Commun. 17, 8323) its mean error was 0.1 eV for gaps under 4.5 eV and 0.4 above. HSE06 rivals it only below 2 eV. The DFT code gives the permittivity and the levels, and our own scripts find the band edges among them.", "caveats": ["This hybrid has no fitted number, but its authors chose r²SCAN as its base by agreement with measured band gaps, and this crystal may have been among those compared."]}, "notes": ["The DFT code calculated the crystal as relaxed in r²SCAN, with no atom moved, in the dielectric-dependent hybrid DD-r²SCANH, which here is r²SCAN with 20.6% exact exchange at every range."], "values": {"band_gap_by_DD-r²SCANH_in_eV": 3.36, "excess_of_the_least_direct_gap_over_the_band_gap_by_DD-r²SCANH_in_eV": 0.08, "electronic_permittivity_by_r²SCAN": 4.85}, "structure": {"cell": {"a": 14.444, "b": 12.679, "c": 9.607, "beta": 99.81}, "sites": [["K", "4a", 0, 0.0661, 0], ["K", "4a", 0.1236, 0.413, 0.7592], ["K", "4a", 0.2455, 0.0709, 0.6598], ["Ta", "4a", 0.1998, 0.23, 0.2801], ["Ta", "4a", 0.3892, 0.2914, 0.098], ["As", "4a", 0.4626, 0.1496, 0.8344], ["S", "4a", 0.0368, 0.1667, 0.6865], ["S", "4a", 0.0974, 0.3024, 0.0721], ["S", "4a", 0.1176, 0.3488, 0.4263], ["S", "4a", 0.1327, 0.0803, 0.3324], ["S", "4a", 0.2048, 0.2047, 0.0263], ["S", "4a", 0.3028, 0.4562, 0.0386], ["S", "4a", 0.3077, 0.4066, 0.2444], ["S", "4a", 0.3315, 0.2506, 0.4795], ["S", "4a", 0.3668, 0.1666, 0.3103], ["S", "4a", 0.4001, 0.3104, 0.844], ["S", "4a", 0.4066, 0.0993, 0.0324]], "relaxed_in": "r²SCAN", "starting_structure": "a measured one from the Crystallography Open Database"}, "notes_on_the_results": {"notes": ["That share is the inverse of the electronic permittivity, which by perturbation theory in r²SCAN is 4.85, the mean of the principal values 4.18, 4.32 and 6.04.", "Band gap in DD-r²SCANH, with spin–orbit coupling: 3.36 eV, indirect, from the zone-boundary point k = (1, 0, 0) to a point near k = (0.86, 0, −0.58). At their nearest, the two edges' k-points lie 0.28 Å⁻¹ apart. The least direct gap is 3.43 eV, at a point near k = (0.2, 0.8, −0.37). Without the coupling the band gap is 3.38 eV. The change that the coupling makes was found on a coarser k-mesh. Here k is in the reciprocal axes of the conventional cell."]}, "run_times": {"this_calculation": ["r²SCAN DFPT permittivity and Born charges with their ground state (34 atoms, 24 k-points, further k-points of its own for the field's response): 2.2 min on 16 vCPUs (Intel Xeon).", "r²SCAN-based global hybrid single point with band energies, 2 runs (34 atoms): 4.1 min (9 k-points, bands at 8 k-points) and 7.1 min (12 k-points, bands at 6 k-points) on 32 vCPUs.", "r²SCAN+SOC single point with band energies (34 atoms, 8 k-points, with a search for the band edges over many further k-points): 55 s on 16 vCPUs (Intel Xeon).", "r²SCAN-based global hybrid+SOC single point with band energies (34 atoms, 9 k-points, bands at 3 k-points): 67 min on 8 vCPUs (AMD EPYC).", "Together these used 16 vCPU-hours."]}}